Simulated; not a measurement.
{"formula": "Fe3Pt", "space_group": "R-3m", "property": "magnetocrystalline anisotropy and orbital moments", "method": {"name": "r²SCAN with spin–orbit coupling, in the projected form, by second variation, summed by tetrahedra, without the spins' canting", "program": "dft", "known_error": "On 20 ferromagnetic metals in our tests, given their measured structures and orders, it had the measured easy direction for 16 and the anisotropy constant within a factor of two for 10, but another order can reverse its sign. r²SCAN has no unique form for spins that can tilt. On 60 random magnets with small cells, in the DFT code but with smearing, older PAW data and coarser k-meshes, the spin–orbit part in its multicollinear form, which we trust less, differed from the projected form's by a median of 21%, and had the other sign for 6."}, "notes": ["The anisotropy field is 2K/M, the magnetic hardness is √(K/μ₀M²), and the bound on the energy product is for a coercivity as large as that field.", "With so heavy an element, second variation can be a third off a self-consistent result.", "The anisotropy is for 0 K, and includes the dipolar energy. We haven't tested the orbital moments against measurements.", "The remaining notes are on the crystal's structure and ground state.", "r²SCAN puts the magnetic metals Cr, Fe and Co too low in energy beside many of their compounds, so one that has been made can seem unstable, most of all where that element is among its competing phases.", "r²SCAN can give a metal moments that are too large, or that the real one lacks, and can choose the wrong order."], "caution": "The crystal's structure or ground state is in some doubt; see the notes after the results.", "structure": {"cell": {"a": 8.319, "c": 2.617}, "sites": [["Fe", "9d", 0.5, 0, 0.5], ["Pt", "3b", 0, 0, 0.5]], "relaxed_in": "r²SCAN", "starting_structure": "a calculated one from the Alexandria database"}, "values": {"anisotropy_constant_MJ_per_m3": 1.11, "anisotropy_energy_meV_per_magnetic_atom": 0.12, "easy_axis": "c", "direction_is_clear_of_the_k_point_error": true, "anisotropy_field_T": 1.4, "magnetic_hardness_parameter": 0.58, "bound_on_the_energy_product_kJ_per_m3": 829, "spin_magnetisation_T": 2.04, "orbital_moments_μB": {"spins along c": {"Fe": 0.065, "Pt": 0.114}, "spins along a": {"Fe": 0.061, "Pt": 0.088}}}, "measured": ["Measured on Fe3Pt (Cu3Au type, Pm-3m): saturation moment per atom 2.24 μB (0 K, ordered state).", "Measured on Fe3Pt (Cu3Au (L1_2) type, ordered, Pm-3m): saturation moment per atom 2.2 μB (extrapolated to 0 K, magnetization).", "Measured on Fe0.75Pt0.25 (Pm-3m): saturation moment per atom 2.15 μB."], "ground_state": {"method": "r²SCAN", "program": "dft", "energy_above_hull_meV_per_atom": 60, "magnetic_order": "ferromagnetic"}, "notes_on_the_results": {"notes": ["Spin–orbit coupling is added to the collinear state by second variation. In r²SCAN the spin moments within atomic spheres are Fe 3.03, Pt 0.48 μB. The magnetic atoms are taken to be those of Fe.", "The easy axis is c. Spins at right angles to it, along a, cost 0.121 meV per magnetic atom more, so K = 1.11 MJ/m³, to within about 0.19 from the k-points and how they are summed.", "In meV per magnetic atom, the energy along a less that along c is made of +0.110 from spin–orbit coupling in second variation with smearing, −0.001 from removing the smearing and +0.012 from the dipolar fields between the atoms (without a sample's shape). Half the change in each element's spin–orbit energy is Fe +0.228, Pt −0.149. That splits what two elements cause together equally between them, and would add up to the first part if second order were exact.", "Orbital moments are means over a site's atoms, projected on orthogonalised (Löwdin) atomic orbitals, in second variation, and positive where parallel to the atom's spin.", "The dipolar part is summed over the spin density of the run without spin–orbit coupling. It leaves out each atom's field on itself, taking an atom to be all the points that lie nearest to it. With touching spheres as the atoms, it would be +0.011 meV per magnetic atom, in place of +0.012.", "In its projected form, r²SCAN sees the spin density only along the direction that is being tested, so a tilt of the spins away from that direction has no exchange field. Symmetry lets the spins cant when they lie along some of these directions. The projected form leaves out the energy of that canting, which can exceed the whole anisotropy, and reverse its sign.", "The finest k-mesh has 24,192 points. The directions' energies are summed on it by tetrahedra, which have no smearing but converge more slowly with the k-mesh. The density, the spin and orbital moments and the elements' shares have a Gaussian smearing of 0.1 eV. The PAW data and the cutoff, of 627 eV, are the defaults of the DFT code.", "The remaining notes are on the crystal's structure and ground state.", "The crystal lies 60 meV per atom above another structure of this formula, one from Alexandria in space group Pm-3n.", "Another structure of this formula, a measured one (COD 1523353) in space group Pm-3m, lies 8 meV per atom below the crystal."]}, "run_times": {"this_property": ["r²SCAN single point (4 atoms, 896 k-points, spin-polarised): 31 s on 4 vCPUs (Intel Xeon).", "NumPy and SciPy, dipolar sum over the spin density: 2 s on 4 vCPUs (Intel Xeon).", "r²SCAN single point with force-theorem magnetic anisotropy, continued from the converged state, 2 runs (4 atoms, 896 k-points, spin-polarised): 4.1 min (7,168-point k-mesh for the non-self-consistent bands) and 8.0 min (24,192-point k-mesh for the non-self-consistent bands) on 4 vCPUs (Intel Xeon).", "Together these used 51 vCPU-minutes."]}}